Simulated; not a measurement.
{"formula": "LaCuO3", "space_group": "R-3c", "property": "vacancy", "of": {"defect": "La vacancy", "charge": 0}, "method": {"name": "r²SCAN supercell, relaxed in a fixed cell", "program": "dft", "known_error": "In 25 pure metals the vacancy's energy was 0.3 eV from the measured one on average and up to 1.1 eV off, and five vacancies other than O's in compounds with a gap were 0.2 to 1.1 eV too low; no alloy or metallic compound was checked, and of magnetic compounds only two oxides, whose O vacancies were 0.3 and 0.9 eV too high."}, "notes": ["It is in an antiferromagnetic supercell of 80 atoms that repeats every 10.8 Å.", "In the compound the chemical potential of La is at most its element's, and wherever it is lower, the vacancy costs less by as much.", "Only the neutral defect was calculated, though in a crystal with a gap a charged one may cost less.", "The remaining notes are on the crystal's structure and ground state.", "The measured crystal that matches it was made under high pressure, and may be only metastable at normal pressure.", "r²SCAN can choose the wrong magnetic order, or give one to a crystal that really has none."], "caution": "Some of these results are doubtful; see the notes after them.", "structure": {"cell": {"a": 5.495, "c": 13.176}, "sites": [["La", "6a", 0, 0, 0.25], ["Cu", "6b", 0, 0, 0], ["O", "18e", 0.4471, 0, 0.25]], "relaxed_in": "r²SCAN", "starting_structure": "a measured one from the Crystallography Open Database"}, "values": {"formation_energy_with_its_atom_put_in_its_element_eV": 12.31, "the_same_with_no_atom_moved_eV": 14.21, "element_as": "double hcp La (space group P6_3/mmc)", "change_of_net_moment_muB": null}, "ground_state": {"method": "r²SCAN", "program": "dft", "energy_above_hull_meV_per_atom": 0, "magnetic_order": "antiferromagnetic"}, "notes_on_the_results": {"notes": ["The energy with no atom moved is rough, since it adds the gain by relaxing as found on the relaxation's coarser k-points.", "Relaxing moves the nearest atoms: 9 O by 0.14 to 0.27 Å outwards.", "It has no net moment in this cell, where both spins share an odd number of electrons equally, though a lone vacancy would have at least one unpaired. The crystal's gap in r²SCAN is 0.45 eV, and the vacancy leaves 3.0 holes in the valence band or near it. Electrons or holes crowd the band of so small a cell, and an estimate of that, 0.15 eV, has been taken off the energy. Even so, the vacancy's energy can lie 0.5 eV from a lone one's.", "Many real oxides, nitrides and halides trap a hole on one or two anions beside a cation's vacancy, and a functional without exact exchange tends to spread it. So such a vacancy's empty levels may lie much deeper in the gap, and nothing here shows that it is a shallow acceptor.", "The final run's finer k-points raised the vacancy's energy by 0.10 eV, which is included. A learned potential (PET-OMat) gave DFT its first guess, and found no other low minimum by pushing the atoms around this vacancy. Four further starting structures for DFT had a new bond between two of the vacancy's anions. Those gave no clearly lower form. Also relaxed: the same site from a starting structure with bonded anions, 1.11 eV higher (its largest move is O's 1.20 Å and its shortest new contact is O–O at 1.44 Å); the same site from a starting structure with bonded anions, 1.29 eV higher (its largest move is O's 1.28 Å and its shortest new contact is O–O at 1.44 Å).", "The remaining notes are on the crystal's structure and ground state.", "Without a U, the gap in r²SCAN of a compound with moments on an open d shell can be several times too narrow."]}, "run_times": {"this_property": ["The learned potential PET-OMat, relaxations of a supercell with a vacancy (79 atoms, 1 defect position): 78 s on 16 vCPUs (AMD EPYC).", "r²SCAN relaxation in a fixed cell, 9 runs (16 k-points, spin-polarised): from 49 s (79 atoms, 4 steps) to 4.9 min (79 atoms, 9 steps) on 16 vCPUs (AMD EPYC), summing to 30 min.", "r²SCAN single point, 11 runs (spin-polarised): from 10 s (10 atoms, 400 k-points) to 2.2 min (79 atoms, 16 k-points) on 16 vCPUs, summing to 16 min.", "r²SCAN single point (10 atoms, 128 k-points, spin-polarised): 8 s on 4 vCPUs (AMD EPYC).", "Together these used 13 vCPU-hours.", "Its runs, timed or not, include those on the perfect crystal, but not any shared ones behind its element's energy."]}}